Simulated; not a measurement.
{"material": "P4/mmm TiAl(110) on Fm-3m HfC(100)", "family": "joints between two conductors", "design": {"substrate": "HfC", "film": "TiAl", "fit": 1}, "method": "One abrupt interface between two stoichiometric slabs in vacuum, at 0 K, with the film strained to the substrate. Indices are on the axes of each space group's standard setting. Each crystal was relaxed beforehand in r²SCAN+rVV10 in VASP. The learned potential PET-MAD ranked its faces and endings, and with D3 chose the arrangement, and but for magnetic metals and some other magnets set the film's thinning and inner displacements and each slab's far face, which DFT holds as they are. r²SCAN+rVV10 in our DFT code (PAW, 480 eV, dipole correction) relaxed up to 6 Å on each side of the interface, and the same atoms of each slab alone, for up to three pairs of endings. The values are those of the pair with the highest work of separation less the cost of its two cuts, which is the potential's less what the bare slabs gain in DFT.", "check_against_measurements": {"summary": "The works were compared with published values for 30 pairs. The 6 pairs of solid elements, whose values rest on estimated surface energies, were 0.27 J/m² off (root mean square), but the 24 of a metal on a carbide, nitride or boride, mostly measured as liquid drops and then raised by 28% (the median by which the solid metals' calculated surface energies exceed their liquids' measured surface tensions), were 1.3 J/m² too high on average, and their differences hardly beat predicting none (1.15 against 1.26 J/m²). The work functions of 41 faces, nearly all of elements, were 0.31 eV off, and 0.11 eV too low on average. Works between other compounds, and the distance, are unchecked. About a fifth of the library was added after this comparison: most of its magnets, ordered alloys and semimetals, every crystal of over 24 atoms, and those with Pr, Nd or a noble gas.", "properties": {"work of separation": {"bar": "missed, with an error in a change of 1.18 J/m², against a bar of 0.45 and 1.44 for predicting no change", "least_change_taken_as_resolved": "1.45 J/m²"}, "contact potential": {"bar": "missed, with an error in a change of 0.41 eV, against a bar of 0.30 and 0.82 for predicting no change", "least_change_taken_as_resolved": "0.45 eV"}}}, "warnings": ["Nothing tests how far the two crystals would react in time, or whether this interface could be grown. Other faces, endings or oxygen contents can give very different values."], "substrate": {"formula": "HfC", "space_group": "Fm-3m", "lattice_lengths_A": [4.632, 4.632, 4.632], "face": "(100)", "cells_in_the_ending": 1, "outer_planes_before_relaxing": "HfC, HfC at 2.3 Å", "on_the_relaxed_bare_face": "each element's outermost atom lies at a depth of 0.0 Å for C and 0.1 Å for Hf", "bare_work_function_eV": 4.25}, "film": {"formula": "TiAl", "space_group": "P4/mmm", "lattice_lengths_A": [2.806, 2.806, 4.061], "face": "(110)", "cells_in_the_ending": 1, "outer_planes_before_relaxing": "TiAl, TiAl at 2.0 Å", "on_the_relaxed_bare_face": "each element's outermost atom lies at a depth of 0.0 Å for Al and 0.0 Å for Ti", "note": "The lattice lengths are the unstrained crystal's, and the bare levels the strained film's.", "bare_work_function_eV": 4.02}, "fit": "5 cells of TiAl(110) on 8 of HfC(100), with [1-1-2] along [001], in 85.8 Å² and 140 atoms; the film is strained by +4.4% and +2.0% in the plane and −3.0% along its normal", "values": {"work_of_separation_J_per_m2": 2.42, "shortest_distance_across_A": 2.07, "contact_potential_eV": -0.22}, "standard_errors": {}, "definitions": {"work_of_separation_J_per_m2": "The energy to part the interface into two relaxed slabs, with the film still strained.", "shortest_distance_across_A": "The shortest distance between an atom of the substrate and one of the film.", "contact_potential_eV": "The film's work function less the substrate's, on the bare faces that join."}, "search": ["the learned potential PET-MAD, with D3's dispersion, relaxed 32 placings, and has a work of separation of 2.70 J/m² for this one", "HfC ends, before relaxing and in one cell of its face, in HfC, HfC at 2.3 Å", "TiAl ends, before relaxing and in one cell of its face, in TiAl, TiAl at 2.0 Å", "TiAl's (110) is (100) on the fcc-like axes that are often used for it"], "other_endings": [], "bonding": "shortest distance across 2.07 Å (Al–C, the film's atom first); contacts within 1.17 times their covalent radii and 0.7 Å of both atoms' shortest: Al–C 2.3 per nm² at 2.07–2.10 Å, Ti–C 5.8 per nm² at 2.17–2.60 Å, Ti–Hf 5.8 per nm² at 2.64–2.93 Å, Al–Hf 4.7 per nm² at 2.81–2.95 Å", "structure": {"cell_A": [[6.551, 6.551, 0.0], [-6.551, 6.551, 0.0], [0.0, 0.0, 34.56]], "symbols": "Hf C Hf C Hf C Hf C Hf C Hf C Hf C Hf C Hf C Hf C Hf C Hf C Hf C Hf C Hf C Hf C Hf C Hf C Hf C Hf C Hf C Hf C Hf C Hf C Hf C Hf C Hf C Hf C Hf C Hf C Hf C Hf C Hf C Hf C Hf C Hf C Hf C Hf C Hf C Hf C Ti Al Ti Al Ti Al Ti Al Ti Al Ti Al Ti Al Ti Al Ti Al Ti Al Ti Al Ti Al Ti Al Ti Al Ti Al Ti Al Ti Al Ti Al Ti Al Ti Al Ti Al Ti Al Ti Al Ti Al Ti Al Ti Al Ti Al Ti Al Ti Al Ti Al", "substrate_atoms": 80, "positions_from_the_learned_potential_A": [[3.27, 9.83, 6.85], [-1.64, 4.91, 6.77], [-1.64, 4.91, 9.11], [3.27, 9.82, 9.05], [3.28, 9.83, 11.39], [-1.64, 4.91, 11.39], [-1.63, 4.9, 13.67], [3.27, 9.83, 13.72], [3.24, 9.85, 15.95], [-1.6, 4.9, 16.08], [-3.28, 6.55, 6.85], [-1.64, 8.19, 6.77], [-1.64, 8.19, 9.11], [-3.28, 6.55, 9.05], [-3.28, 6.55, 11.39], [-1.64, 8.19, 11.39], [-1.63, 8.17, 13.64], [-3.28, 6.56, 13.7], [-3.25, 6.53, 15.87], [-1.62, 8.17, 16.02], [6.55, 6.55, 6.85], [-4.91, 8.19, 6.77], [1.64, 1.64, 9.11], [-0.0, 13.1, 9.05], [0.0, 0.0, 11.39], [-4.91, 8.19, 11.39], [1.63, 1.64, 13.63], [0.0, 0.02, 13.72], [6.5, 6.57, 15.93], [1.64, 1.66, 16.39], [-0.0, 3.28, 6.85], [1.64, 4.91, 6.77], [1.64, 4.91, 9.11], [-0.0, 3.27, 9.05], [-0.0, 3.28, 11.39], [1.64, 4.91, 11.39], [1.64, 4.9, 13.65], [0.01, 3.27, 13.73], [0.01, 3.29, 15.92], [1.69, 4.88, 16.29], [-0.0, 6.55, 6.85], [1.64, 8.19, 6.77], [1.64, 8.19, 9.11], [-0.0, 6.55, 9.05], [-0.0, 6.55, 11.39], [1.64, 8.19, 11.39], [1.64, 8.2, 13.68], [0.01, 6.53, 13.71], [-0.01, 6.58, 15.88], [1.58, 8.22, 16.1], [-0.0, 9.83, 6.85], [1.64, 11.46, 6.77], [-4.91, 4.91, 9.11], [-0.0, 9.82, 9.05], [0.0, 9.83, 11.39], [1.64, 11.46, 11.39], [-4.9, 4.94, 13.68], [0.0, 9.84, 13.68], [0.0, 9.88, 15.84], [-4.92, 4.99, 16.08], [3.27, 3.28, 6.85], [-1.64, 11.46, 6.77], [4.91, 4.91, 9.11], [-3.28, 9.82, 9.05], [-3.28, 9.83, 11.39], [-1.64, 11.46, 11.39], [4.92, 4.93, 13.65], [-3.28, 9.81, 13.68], [-3.18, 9.79, 15.82], [-1.63, 11.45, 15.98], [3.27, 6.55, 6.85], [4.91, 8.19, 6.77], [-1.64, 1.64, 9.11], [3.27, 6.55, 9.05], [3.28, 6.55, 11.39], [-1.64, 1.64, 11.39], [4.9, 8.2, 13.69], [3.26, 6.54, 13.72], [3.25, 6.49, 15.9], [4.85, 8.15, 16.12], [0.98, 4.14, 27.76], [-1.64, 2.83, 27.79], [2.95, 3.49, 25.86], [0.33, 2.18, 25.91], [0.98, 4.15, 23.97], [-4.26, 8.08, 23.97], [2.94, 3.5, 22.07], [0.33, 2.14, 22.06], [0.95, 4.14, 20.2], [-4.27, 8.08, 20.14], [2.47, 3.54, 18.25], [0.39, 1.93, 18.32], [6.22, 6.76, 27.76], [3.6, 5.45, 27.79], [-4.91, 6.11, 25.86], [-0.98, 11.35, 25.91], [6.22, 6.77, 23.97], [0.98, 10.7, 23.97], [-4.92, 6.11, 22.06], [-0.99, 11.33, 22.06], [6.19, 6.65, 20.1], [0.94, 10.65, 20.17], [-4.9, 5.81, 18.16], [-1.32, 11.36, 18.03], [-1.64, 9.38, 27.76], [-4.26, 8.07, 27.79], [0.33, 8.73, 25.86], [-2.29, 7.42, 25.91], [-1.64, 9.39, 23.97], [-0.33, 6.76, 23.97], [0.32, 8.72, 22.07], [-2.28, 7.47, 22.06], [-1.67, 9.46, 20.13], [-0.34, 6.84, 20.06], [0.88, 8.61, 18.15], [-2.01, 7.84, 18.06], [-2.95, 5.45, 27.76], [0.98, 10.69, 27.79], [-0.98, 4.8, 25.86], [2.95, 10.04, 25.91], [-2.95, 5.46, 23.97], [-1.64, 2.83, 23.97], [-0.97, 4.85, 22.07], [2.96, 10.06, 22.02], [-2.92, 5.64, 20.18], [-1.57, 2.84, 20.25], [-1.21, 4.8, 18.18], [-3.53, 3.53, 18.73], [2.29, 8.07, 27.76], [-0.33, 6.76, 27.79], [4.26, 7.42, 25.86], [1.64, 6.11, 25.91], [2.29, 8.08, 23.97], [3.6, 5.45, 23.97], [4.26, 7.37, 22.08], [1.63, 6.09, 22.09], [2.33, 7.95, 20.26], [3.57, 5.43, 20.08], [4.33, 7.81, 18.17], [1.55, 6.01, 18.26]], "relaxed_positions_A": [[3.27, 9.83, 6.85], [-1.64, 4.91, 6.77], [-1.64, 4.91, 9.11], [3.27, 9.82, 9.05], [3.28, 9.83, 11.39], [-1.64, 4.91, 11.39], [-1.63, 4.9, 13.68], [3.28, 9.83, 13.74], [3.24, 9.85, 15.98], [-1.59, 4.91, 16.1], [-3.28, 6.55, 6.85], [-1.64, 8.19, 6.77], [-1.64, 8.19, 9.11], [-3.28, 6.55, 9.05], [-3.28, 6.55, 11.39], [-1.64, 8.19, 11.39], [-1.64, 8.16, 13.65], [-3.28, 6.55, 13.72], [-3.26, 6.53, 15.92], [-1.64, 8.16, 16.0], [6.55, 6.55, 6.85], [-4.91, 8.19, 6.77], [1.64, 1.64, 9.11], [-0.0, 13.1, 9.05], [0.0, 0.0, 11.39], [-4.91, 8.19, 11.39], [1.63, 1.64, 13.63], [-0.01, 0.02, 13.73], [6.5, 6.57, 15.95], [1.63, 1.66, 16.39], [-0.0, 3.28, 6.85], [1.64, 4.91, 6.77], [1.64, 4.91, 9.11], [-0.0, 3.27, 9.05], [0.0, 3.28, 11.39], [1.64, 4.91, 11.39], [1.64, 4.91, 13.65], [0.01, 3.27, 13.74], [0.01, 3.28, 15.94], [1.69, 4.88, 16.24], [-0.0, 6.55, 6.85], [1.64, 8.19, 6.77], [1.64, 8.19, 9.11], [-0.0, 6.55, 9.05], [0.0, 6.55, 11.39], [1.64, 8.19, 11.39], [1.64, 8.2, 13.68], [0.01, 6.54, 13.71], [-0.01, 6.57, 15.9], [1.58, 8.23, 16.06], [-0.0, 9.83, 6.85], [1.64, 11.46, 6.77], [-4.91, 4.91, 9.11], [-0.0, 9.82, 9.05], [0.0, 9.83, 11.39], [1.64, 11.46, 11.39], [-4.91, 4.93, 13.68], [-0.0, 9.84, 13.7], [-0.01, 9.87, 15.86], [-4.93, 4.99, 16.07], [3.27, 3.28, 6.85], [-1.64, 11.46, 6.77], [4.91, 4.91, 9.11], [-3.28, 9.82, 9.05], [-3.28, 9.83, 11.39], [-1.64, 11.46, 11.39], [4.92, 4.93, 13.66], [-3.28, 9.81, 13.69], [-3.2, 9.79, 15.84], [-1.63, 11.43, 15.99], [3.27, 6.55, 6.85], [4.91, 8.19, 6.77], [-1.64, 1.64, 9.11], [3.27, 6.55, 9.05], [3.28, 6.55, 11.39], [-1.64, 1.64, 11.39], [4.9, 8.19, 13.69], [3.26, 6.54, 13.72], [3.24, 6.5, 15.91], [4.85, 8.15, 16.14], [0.98, 4.14, 27.83], [-1.64, 2.83, 27.85], [2.95, 3.48, 25.92], [0.33, 2.18, 25.98], [0.98, 4.14, 24.03], [-4.26, 8.07, 24.03], [2.94, 3.5, 22.15], [0.33, 2.14, 22.11], [0.97, 4.18, 20.28], [-4.31, 8.07, 20.21], [2.45, 3.49, 18.31], [0.35, 1.94, 18.38], [6.22, 6.76, 27.83], [3.6, 5.45, 27.85], [-4.91, 6.1, 25.92], [-0.98, 11.35, 25.98], [6.22, 6.76, 24.03], [0.98, 10.69, 24.03], [-4.92, 6.1, 22.12], [-1.0, 11.32, 22.11], [6.15, 6.6, 20.14], [0.93, 10.64, 20.21], [-4.9, 5.84, 18.22], [-1.38, 11.38, 18.05], [-1.64, 9.38, 27.83], [-4.26, 8.07, 27.85], [0.33, 8.72, 25.92], [-2.29, 7.42, 25.98], [-1.64, 9.38, 24.03], [-0.33, 6.76, 24.03], [0.33, 8.73, 22.15], [-2.28, 7.49, 22.12], [-1.68, 9.44, 20.17], [-0.31, 6.85, 20.09], [1.01, 8.55, 18.16], [-1.93, 7.87, 18.05], [-2.95, 5.45, 27.83], [0.98, 10.69, 27.85], [-0.98, 4.79, 25.92], [2.95, 10.04, 25.98], [-2.95, 5.45, 24.03], [-1.64, 2.83, 24.03], [-0.99, 4.86, 22.13], [2.95, 10.06, 22.06], [-2.87, 5.71, 20.2], [-1.55, 2.82, 20.31], [-1.18, 4.79, 18.23], [-3.51, 3.55, 18.81], [2.29, 8.07, 27.83], [-0.33, 6.76, 27.85], [4.26, 7.41, 25.92], [1.64, 6.11, 25.98], [2.29, 8.07, 24.03], [3.6, 5.45, 24.03], [4.26, 7.35, 22.15], [1.62, 6.09, 22.17], [2.32, 7.93, 20.34], [3.56, 5.41, 20.13], [4.29, 7.83, 18.22], [1.59, 5.97, 18.29]], "largest_force_eV_per_A": 0.037}, "run_times": ["structure search with the learned potential PET-MAD and D3 (140 atoms): 204 s on 16 vCPUs (AMD EPYC).", "r²SCAN+rVV10 relaxation of a slab in our DFT code, 3 runs (60 to 140 atoms): 30 to 276 s each on 16 vCPUs (AMD EPYC).", "r²SCAN+rVV10 single point of a slab in our DFT code, 3 runs (60 to 140 atoms): 44 to 299 s each on 16 vCPUs (AMD EPYC)."]}